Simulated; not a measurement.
{"formula": "Mg", "space_group": "P6_3/mmc", "property": "the optical frequencies, with the atoms that move in each", "method": {"name": "lattice dynamics at Γ, starting from the crystal as relaxed in SCAN", "program": "VASP 6.6.1", "run_in": "SCAN", "as_run": ["VASP calculated the vibrations at Γ from displacements in SCAN, for the relaxed crystal."], "in_general": "The harmonic frequencies at the zone centre of the primitive cell are calculated in the ground state's own method and magnetic order, for a metal or an insulator. They leave out the longitudinal shift, anharmonicity and the rest of the zone, so they can't show that a crystal is stable. Against 15 or more crystals' measurements, r²SCAN's and HSE06's highest frequency was typically 2 or 3% off, more if soft. Our DFT code gives the force constants, or VASP the forces on displaced atoms, from which our own scripts take them. The scripts impose the crystal's symmetry and the acoustic sum rule, and find the modes."}, "notes": ["VASP calculated the vibrations at Γ from displacements in SCAN, for the relaxed crystal."], "values": {"lowest_optical_vibration_at_Γ_in_cm⁻¹": 128, "highest_vibration_at_Γ_without_the_longitudinal_shift_in_cm⁻¹": 241}, "structure": {"cell": {"a": 3.156, "c": 5.216}, "sites": [["Mg", "2c", "1/3", "2/3", 0.25]], "relaxed_in": "SCAN", "starting_structure": "a measured one from the Crystallography Open Database"}, "notes_on_the_results": {"notes": ["Optical vibrations at Γ in cm⁻¹: 128 (×2), 241.", "The root mean square of all the frequencies at Γ, with the three acoustic ones as zero, is 123 cm⁻¹."]}, "run_times": {"this_calculation": ["VASP, SCAN forces in one displaced cell for Γ phonons, 2 runs (2 atoms, 5,733 k-points): 50 to 99 s each on 16 vCPUs (AMD EPYC)."]}}